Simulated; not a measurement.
{"formula": "Ba2Mg3Ga2", "space_group": "C2/m", "property": "electric field gradients and quadrupole couplings", "method": {"name": "r²SCAN", "program": "dft", "known_error": "In our tests on 74 crystals, none a known magnet or with a U, 83 quadrupole couplings lay typically 10% from the measured ones, but small ones can be far off, and in four salts with nearly degenerate d orbitals Fe's Mössbauer splittings were mostly 1.6 to 3 times too large."}, "notes": ["The gradients are for atoms at rest. Vzz is the tensor's principal value of largest size. A coupling is the size of eQVzz/h, for the isotope's tabulated quadrupole moment Q (Stone, IAEA, INDC(NDS)-0833, 2021). A site's number counts its element's sites in the structure's order.", "The gradients are those of the magnetic state, whose order, uneven filling of the orbitals or slight distortion can give a site a gradient or an asymmetry that the structure's symmetry forbids. Where it makes a site's atoms differ, the largest is given. An NQR line leaves out the hyperfine field of that order, which would split it."], "caution": "Some of these results are doubtful; see the notes after them.", "values": {"sites": {"Ba": {"Vzz_1e21_V_per_m2": 11.7, "asymmetry": 0.65, "isotope": "137Ba", "quadrupole_coupling_size_MHz": 66.9, "highest_NQR_line_MHz": 35.7}, "Mg1": {"Vzz_1e21_V_per_m2": 1.43, "asymmetry": 0.14, "isotope": "25Mg", "quadrupole_coupling_size_MHz": 6.9, "highest_NQR_line_MHz": 2.06}, "Mg2": {"Vzz_1e21_V_per_m2": 1.08, "asymmetry": 0.07, "isotope": "25Mg", "quadrupole_coupling_size_MHz": 5.2, "highest_NQR_line_MHz": 1.56}, "Ga": {"Vzz_1e21_V_per_m2": 3.8, "asymmetry": 0.1, "Vzz_axis": "towards a neighbouring Mg", "isotope": "69Ga", "quadrupole_coupling_size_MHz": 15.7, "highest_NQR_line_MHz": 7.87}}}, "structure": {"cell": {"a": 12.585, "b": 4.635, "c": 8.263, "beta": 120.14}, "sites": [["Ba", "4i", 0.3674, 0, 0.2308], ["Mg", "2a", 0, 0, 0], ["Mg", "4i", 0.1495, 0, 0.4243], ["Ga", "4i", 0.3556, 0, 0.7937]], "relaxed_in": "r²SCAN", "starting_structure": "a calculated one from the Alexandria database"}, "ground_state": {"method": "r²SCAN", "program": "dft", "energy_above_hull_meV_per_atom": 60, "magnetic_order": "ferromagnetic", "kind_of_order_is_decided_in_this_method": false}, "notes_on_the_results": {"notes": ["By Löwdin's projections, Ga's p orbital along the axis of Vzz holds 0.91 electrons, and the two across it 1.06 each on average. These counts move charge from anions to cations, so they compare only between sites with like neighbours, and to about 0.03 electron. In our tests an imbalance of under 0.2 electron followed the gradient poorly.", "At Ba, Mg1 and Mg2, a coarser mesh of k-points may change the gradient by up to a quarter, or by 0.04 × 10²¹ V/m² where it is small.", "The remaining notes are on the crystal's structure and ground state.", "The magnetic order is undecided, since a rougher run with opposed spins, which are slight within the atomic spheres, ended near or below parallel spins and wasn't followed up. DFT often gives a metal weak moments that the real one lacks, so this one's may not be real."]}, "run_times": {"this_property": ["r²SCAN single point with electric field gradients, 2 runs (7 atoms, spin-polarised): 30 s (980 k-points) and 56 s (1,920 k-points) on 16 vCPUs (AMD EPYC).", "r²SCAN single point (7 atoms, 450 k-points, spin-polarised): 23 s on 16 vCPUs (AMD EPYC).", "Together these used 29 vCPU-minutes."]}}